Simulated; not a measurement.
{"formula": "Zn3BeSe4", "space_group": "I-42m", "property": "point defect", "of": {"defect": "Se on Zn's site", "site": ["Zn", "4d", 0, 0.5, 0.25]}, "method": {"name": "r²SCAN supercell at one k-point, searched from several starting structures in PBEsol, corrected for its size, and set against HSE06's band edges", "program": "VASP 6.6.1, with our DFT code for the band edges and the permittivity, and pydefect 0.10.1 for the correction"}, "notes": ["The remaining notes are on the crystal's structure and ground state.", "The gap in r²SCAN is typically 20 to 30% too narrow, by our tests."], "caution": "Some of these results are doubtful; see the notes after them.", "values": {"host_band_gap_eV": 2.98, "stable_charges": [2, 1, 0, -1, -2], "further_charges_may_be_stable": true, "transition_levels": [{"charges": "+2/+1", "above_valence_band_eV": 0.23, "below_conduction_band_eV": 2.75}, {"charges": "+1/0", "above_valence_band_eV": 0.71, "below_conduction_band_eV": 2.27}, {"charges": "0/-1", "above_valence_band_eV": 1.96, "below_conduction_band_eV": 1.02}, {"charges": "-1/-2", "above_valence_band_eV": 2.02, "below_conduction_band_eV": 0.96}], "formation_energy_with_fermi_level_at_valence_band_top_eV": {"+2": 0.99, "+1": 1.22, "0": 1.93, "-1": 3.89, "-2": 5.91}, "formation_energy_with_fermi_level_in_mid_gap_eV": 1.93, "growth_for_these_energies": {"favours_the_defect": "most", "chemical_potentials_from_elements_at_0_K_eV": {"Se": 0.0, "Zn": -1.7}, "in_equilibrium_with": ["the phases into which the crystal would decompose, in its place", "elemental Se", "solid ZnSe from the Materials Project"]}, "opposite_growth": {"chemical_potentials_from_elements_at_0_K_eV": {"Se": -1.7, "Zn": 0.0}, "in_equilibrium_with": ["the phases into which the crystal would decompose, in its place", "elemental Zn", "solid ZnSe from the Materials Project"], "adds_to_formation_energy_eV": 3.4}, "unpaired_electrons": {"+2": 0, "+1": 1, "0": 0, "-1": 1, "-2": 0}, "capture_of_a_carrier": {"charge_before": -1, "captures": "hole", "zero_phonon_line_eV": 1.96, "relaxation_energy_eV": 0.92, "mean_phonon_energy_meV": 16, "huang_rhys_factor": 58.4, "classical_barrier_to_nonradiative_capture_eV": 0.29, "emission_peak_if_radiative_eV": 1.04, "emission_width_at_300_K_eV": 0.52}}, "structure": {"cell": {"a": 5.542, "c": 11.049}, "sites": [["Zn", "2a", 0, 0, 0], ["Zn", "4d", 0, 0.5, 0.25], ["Be", "2b", 0, 0, 0.5], ["Se", "8i", 0.2342, 0.2342, 0.3815]], "relaxed_in": "r²SCAN", "starting_structure": "a calculated one from the Alexandria database"}, "ground_state": {"method": "r²SCAN", "program": "our DFT code", "energy_above_hull_meV_per_atom": 10, "magnetic_order": "none"}, "notes_on_the_results": {"notes": ["Charges from +4 to −2 were calculated, in a supercell of 48 atoms whose images lie 10.4 Å apart. There, at one mean-value k-point, away from Γ, VASP relaxed 25 defect structures with PBEsol, and then, with r²SCAN, the best at each charge that the defect held. A relaxation stops, often at its first step in the second functional, once it is predicted to gain under 4 meV more in the first or 8 meV in the second, and that gain is counted. One that runs out of steps may have up to 50 meV left. The size correction (after Kumagai and Oba) uses a static permittivity of 9.0 to 9.1 by axis. Of two sites it is on the one that is lowest at a charge of +4, by 0.02 eV in PBEsol. Its other charges were started only there, and on another site its levels may differ.", "Aligned by the mean electrostatic potential, HSE06's valence-band top lies 0.33 eV below r²SCAN's, and its conduction-band bottom 0.18 eV above r²SCAN's, whose gap is 2.47 eV with the supercell's settings. Unless it is said below, a deep level stays put while those edges move, so its depth changes by that edge's shift.", "At a charge of +2, it has 4 Se at 2.56 to 2.62 Å, where Zn had 4 Se at 2.44 Å. At a charge of +1, with one unpaired electron and 83% of the atoms' spin on two Se, it has 4 Se at 2.53 to 3.02 Å, where Zn had 4 Se at 2.44 Å, and lies 0.5 Å off the site. At a charge of 0, it has 3 Se at 2.52 to 2.61 Å, where Zn had 4 Se at 2.44 Å (of which 1 Se is now 3.32 Å away), and lies 0.8 Å off the site. At a charge of −1, with one unpaired electron and 52% of the atoms' spin on one Se, it has 3 Se at 2.44 to 2.96 Å and 1 Zn at 2.71 Å, where Zn had 4 Se at 2.44 Å (of which 1 Se is now 3.36 Å away), and lies 1.1 Å off the site. At a charge of −2, it has 2 Se at 2.39 to 2.90 Å and 2 Zn at 2.46 to 2.61 Å, where Zn had 4 Se at 2.44 Å (of which 2 Se are now 3.43 to 3.49 Å away), and lies 1.6 Å off the site, and one Se atom has moved 1.2 Å away from the defect's site.", "These energies put the crystal 10 meV per atom above its competing phases of other formulas, which is within the functional's error, so it is taken as level with them, which narrows the chemical potentials' range or fixes them.", "At a charge of −1 the defect can capture a hole from the valence-band top, which frees 1.96 eV. The atoms then move, by 8.2 amu^½ Å in mass-weighted distance, and give 0.92 eV to phonons, so the emission peaks at 1.04 eV. Of that relaxation, 0.09 eV is the correction for the cell's size, mostly for the ions' polarisation beyond it. The motion and its forces are only those within the cell. By the forces that set off that motion, the phonons' mean energy is 16 meV, and so the Huang–Rhys factor is 58. That makes the band 0.28 eV wide at half its height in the cold, and 0.52 eV at 300 K. The two states' parabolas cross 0.29 eV up, which is the classical barrier to capture without light. Any error in HSE06's gap passes into these energies. Stiff modes rule the phonons' mean energy, so the Huang–Rhys factor is a lower bound. In our tests in GaN, this method's emission peaks were 0.15 to 0.9 eV too low.", "That near the valence-band top, and at so high a charge, (+2/+1) may not lie in the gap at all, given the error of the correction for the cell's size.", "A separate search, for the crystal's doping limits, found this defect lower, with a formation energy at the valence-band top of 1.06 eV at a charge of +1, though perhaps on another site. So a stable charge or a level may be missing or wrong here.", "With the Fermi level less than 0.02 eV below the conduction-band bottom its energy is below zero, so it would form until it had pushed the Fermi level back.", "The level (+2/+1) lies inside r²SCAN's own valence band, and would leave the gap if it moved with that edge to HSE06's. The charge −1 is stable by only 0.03 eV, which is within this method's error, so it may not be stable at all. Only the nearest neighbours are listed, so longer bonds may be left out. HSE06 often makes so wide a gap too narrow, by a few tenths of an eV or, in the widest, by over 2 eV, so levels may lie further from one edge or both than is given, and one just inside the true gap may be missed. The edges' error also passes into the formation energies of charged states, and of those with a shallow or localised carrier."], "on_the_method": {"known_error": "This sort of defect wasn't checked systematically, but donors' levels deeper than 0.1 eV were 0.4 eV from measured ones on average, and anion vacancies' 0.6 eV; formation energies were 0.5 eV off for Schottky and Frenkel pairs, nearly all in halides, and a like calculation of neutral oxygen vacancies was 0.8 eV off."}}, "run_times": {"this_property": ["Our DFT code, r²SCAN single point (8 atoms, 75 k-points): 7 s on 4 vCPUs (AMD EPYC).", "Our DFT code, HSE06 single point (8 atoms, 75 k-points): 23 s on 16 vCPUs (AMD EPYC).", "Our DFT code, r²SCAN single point with band energies (8 atoms, 147 k-points, bands at 4 k-points): 8 s on 4 vCPUs (AMD EPYC).", "Our DFT code, r²SCAN DFPT Γ-point phonons, permittivity and Born charges with their ground state (8 atoms, 5×5×5 k-mesh, further k-points of its own for the field's response): 26 s on 16 vCPUs (AMD EPYC).", "pydefect, finite-size charge corrections, 25 runs: 2 to 3 s each on 4 vCPUs (AMD EPYC), summing to 54 s.", "Its runs, timed or not, include those on the perfect crystal, and any on an element, but not those behind its hull of competing phases."]}}